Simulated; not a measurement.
{"formula": "Cu4O3", "space_group": "I4_1/amd", "property": "the band gap in the modified Becke–Johnson potential, a semilocal stand-in for a hybrid", "method": {"name": "the mBJ potential, starting from the crystal as relaxed in r²SCAN", "program": "VASP 6.6.1", "run_in": "mBJ", "in_general": "Tran and Blaha's potential (2009) is made for gaps. It is self-consistent on the ground state's structure and magnetic order, without spin–orbit coupling. In our tests against measured gaps, it erred by 0.2 eV without bias for 29 common s–p semiconductors, where r²SCAN was 0.55 too low. mBJ averaged 0.7 too low for wide-gap insulators, 0.4 for empty d shells and 1.3 for copper(I). Open d shells can be far off. VASP gives the potential and its levels, and our own scripts find the band edges.", "caveats": ["The authors of mBJ fitted its two parameters to the measured band gaps of 23 solids, and this crystal may have been among them."]}, "values": {"band_gap_in_mBJ_in_eV": 1.21, "excess_of_the_least_direct_gap_over_the_band_gap_in_mBJ_in_eV": 0}, "structure": {"origin_choice": 2, "cell": {"a": 5.799, "c": 9.846}, "sites": [["Cu", "8c", 0, 0, 0], ["Cu", "8d", 0, 0, 0.5], ["O", "4a", 0, 0.75, 0.125], ["O", "8e", 0, 0.25, 0.1366]], "relaxed_in": "r²SCAN", "starting_structure": "a measured one from the Crystallography Open Database"}, "notes_on_the_results": {"notes": ["Band gap in mBJ, by VASP, on the structure and in the magnetic order that r²SCAN gave: 1.21 eV, direct. That is in the zone of the magnetic cell, which is twice as large as the crystal's primitive cell and folds its bands.", "The potential's strength c, which follows from the cell's mean of |∇ρ|/ρ, is 1.36. Becke and Johnson's own potential has c = 1.", "Band gap in r²SCAN itself, by our DFT code in the ground state: 0.60 eV, indirect.", "Moments within atomic spheres in mBJ: Cu 0.01 to 0.74 μB (r²SCAN has 0.02 to 0.57)."]}, "run_times": {"this_calculation": ["VASP, mBJ ground state and band-edge search, including its r²SCAN start (28 atoms, 60 k-points, spin-polarised): 42 min on 16 vCPUs (Intel Xeon)."]}}